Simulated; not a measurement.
{"formula": "MnAl12", "space_group": "Im-3", "property": "shifts of the vibrations at Γ with pressure", "method": {"name": "harmonic modes at Γ, from force constants by displacements in r²SCAN, in cells with 2% less and more volume, with the shape and atoms relaxed, in the same magnetic order", "program": "The DFT code, with our own scripts for the modes and their slopes", "known_error": "In our only test on a metal, Sb, the slope was nearly twice the measured one, while in 14 insulators without moments, half of 62 measured slopes, all under 10 cm⁻¹ per GPa, were met within 0.4."}, "notes": ["A Grüneisen parameter is −d ln ν/d ln V, and a slope is that times the frequency over the bulk modulus, both at zero pressure and 0 K.", "In our tests, two codes' Grüneisen parameters differed by up to 0.15 for lines above 170 cm⁻¹, and mostly by up to 0.4 for those from 90 to 150, and none under 90 was compared. For a line near 90 cm⁻¹ that pressure softens fast, they were −5.9 and −4.4.", "The k-points can move a metal's low modes far: in our tests a denser mesh raised one by half in one metal, and made a large imaginary one real in another.", "The remaining notes are on the crystal's structure and ground state.", "r²SCAN can give a metal moments that are too large, or that the real one lacks, and can choose the wrong order."], "caution": "Some of these results are doubtful; see the notes after them.", "values": {"highest_mode_slope_cm-1_per_GPa": 7.5, "highest_mode_gruneisen_parameter": 1.68, "least_gruneisen_parameter_of_modes_from_50_cm-1": 0.8, "modes": [{"frequency_cm-1": 168, "symmetry": "Tg", "allowed_in": "Raman", "gruneisen_parameter": 0.8, "slope_cm-1_per_GPa": 1.6, "kinetic_energy_and_motion": "Al 100%"}, {"frequency_cm-1": 190, "symmetry": "Tg", "allowed_in": "Raman", "gruneisen_parameter": 1.15, "slope_cm-1_per_GPa": 2.7, "kinetic_energy_and_motion": "Al 100%"}, {"frequency_cm-1": 196, "symmetry": "Eg", "allowed_in": "Raman", "gruneisen_parameter": 2.48, "slope_cm-1_per_GPa": 6.0, "kinetic_energy_and_motion": "Al 100%"}, {"frequency_cm-1": 201, "symmetry": "Ag", "allowed_in": "Raman", "gruneisen_parameter": 2.82, "slope_cm-1_per_GPa": 7.0, "kinetic_energy_and_motion": "Al 100%"}, {"frequency_cm-1": 206, "symmetry": "Tu", "allowed_in": "infrared", "gruneisen_parameter": 1.98, "slope_cm-1_per_GPa": 5.0, "kinetic_energy_and_motion": "Al 56%, Mn 44%"}, {"frequency_cm-1": 225, "symmetry": "Tu", "allowed_in": "infrared", "gruneisen_parameter": 1.47, "slope_cm-1_per_GPa": 4.0, "kinetic_energy_and_motion": "Al 78%, Mn 22%"}, {"frequency_cm-1": 230, "symmetry": "Tg", "allowed_in": "Raman", "gruneisen_parameter": 1.36, "slope_cm-1_per_GPa": 3.9, "kinetic_energy_and_motion": "Al 100%"}, {"frequency_cm-1": 247, "symmetry": "Tu", "allowed_in": "infrared", "gruneisen_parameter": 1.89, "slope_cm-1_per_GPa": 5.8, "kinetic_energy_and_motion": "Al 88%"}, {"frequency_cm-1": 250, "symmetry": "Au", "allowed_in": "neither Raman nor infrared", "gruneisen_parameter": 1.14, "slope_cm-1_per_GPa": 3.5, "kinetic_energy_and_motion": "Al 100%"}, {"frequency_cm-1": 261, "symmetry": "Eu", "allowed_in": "neither Raman nor infrared", "gruneisen_parameter": 1.51, "slope_cm-1_per_GPa": 4.8, "kinetic_energy_and_motion": "Al 100%"}, {"frequency_cm-1": 300, "symmetry": "Tu", "allowed_in": "infrared", "gruneisen_parameter": 1.85, "slope_cm-1_per_GPa": 6.8, "kinetic_energy_and_motion": "Al 93%"}, {"frequency_cm-1": 334, "symmetry": "Eg", "allowed_in": "Raman", "gruneisen_parameter": 1.9, "slope_cm-1_per_GPa": 7.8, "kinetic_energy_and_motion": "Al 100%"}, {"frequency_cm-1": 336, "symmetry": "Tu", "allowed_in": "infrared", "gruneisen_parameter": 1.57, "slope_cm-1_per_GPa": 6.5, "kinetic_energy_and_motion": "Al 100%"}, {"frequency_cm-1": 344, "symmetry": "Tg", "allowed_in": "Raman", "gruneisen_parameter": 1.41, "slope_cm-1_per_GPa": 6.0, "kinetic_energy_and_motion": "Al 100%"}, {"frequency_cm-1": 366, "symmetry": "Ag", "allowed_in": "Raman", "gruneisen_parameter": 1.68, "slope_cm-1_per_GPa": 7.5, "kinetic_energy_and_motion": "Al 100%"}], "bulk_modulus_GPa": 81}, "structure": {"cell": {"a": 7.457}, "sites": [["Mn", "2a", 0, 0, 0], ["Al", "24g", 0, 0.1868, 0.3042]], "relaxed_in": "r²SCAN", "starting_structure": "a calculated one from the Materials Project"}, "ground_state": {"method": "r²SCAN", "program": "dft", "energy_above_hull_meV_per_atom": 3, "magnetic_order": "antiferromagnetic"}, "notes_on_the_results": {"notes": ["If it's really a metal, free electrons largely hide the infrared lines.", "A separate calculation of its harmonic spectrum, by frozen waves, found no imaginary mode at its own wavevectors."]}, "run_times": {"this_property": ["r²SCAN relaxation in a fixed cell, 3 runs (26 atoms, 250 k-points, spin-polarised): from 15 s (2 steps) to 22 s (3 steps) on 16 vCPUs (AMD EPYC), summing to 56 s.", "r²SCAN finite-difference Γ-point phonons with their ground state, 3 runs (26 atoms, 250 k-points, spin-polarised): 10 to 11 min each on 16 vCPUs (AMD EPYC), summing to 32 min.", "Together these used 8.7 vCPU-hours."]}}